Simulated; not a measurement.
{"formula": "Ni5Si", "space_group": "Cmmm", "property": "surface energy and work function", "of": {"face": "(1 3 1)", "termination": "Ni5Si, with Ni5Si at 2.00 Å beneath it as cut"}, "method": {"name": "r²SCAN on a slab", "program": "dft", "known_error": "In our r²SCAN tests on four faces of Fe and Ni, work functions were 0.25 to 1.0 eV too low, and Fe's mean surface energy matched measurement; other magnets' are untested."}, "notes": ["The slab was started in the crystal's magnetic order, and no other was tried at the face.", "The surface stress is rough: in our test on one face of a metal, it went from 0.8 to 1.9 N/m with the mesh and the thickness.", "The moments are sizes, for each element's outermost atoms, however deep those lie. Each is within a sphere whose radius is about 0.4 of its atom's shortest bond, so a change in that bond at the face changes the value by that alone.", "The cut breaks 38.3 Ni–Ni (2.42 to 2.50 Å) and 19.2 Ni–Si (2.42 to 2.47 Å) bonds per nm², for the two new faces together.", "The slab is bare and stoichiometric. A learned potential (PET-OMat) chose its cut and starting positions, from which r²SCAN relaxed it. A reconstruction may have been missed, and no other thickness was tried."], "caution": "The crystal's structure or ground state is in some doubt; see the notes after the results.", "values": {"surface_energy_J_per_m2": 2.05, "work_function_eV": 5.0, "tensile_surface_stress_averaged_over_directions_N_per_m": 2.9, "outer_atoms_move_out_from_slab_middle_A": {"Ni": -0.03, "Si": -0.02}, "moment_within_spheres_of_topmost_atoms_μB": {"Ni": 0.54}, "their_moment_within_spheres_in_the_crystal_μB": {"Ni": 0.42}}, "structure": {"cell": {"a": 3.51, "b": 10.258, "c": 3.484}, "sites": [["Ni", "2a", 0, 0, 0], ["Ni", "4i", 0, 0.3347, 0], ["Ni", "4j", 0, 0.1631, 0.5], ["Si", "2c", 0.5, 0, 0.5]], "relaxed_in": "r²SCAN", "starting_structure": "a calculated one from the Alexandria database", "slab": {"atoms": 36, "thickness_A": 12.0, "surface_cell": {"a": 4.95, "b": 6.44, "gamma": 79.2}}}, "ground_state": {"method": "r²SCAN", "program": "dft", "energy_above_hull_meV_per_atom": 28, "magnetic_order": "ferromagnetic"}, "notes_on_the_results": {"notes": ["The remaining notes are on the crystal's structure and ground state.", "DFT often gives a metal weak moments that the real one lacks, so this one's may not be real."]}, "run_times": {"this_property": ["The learned potential PET-OMat, first guess at the structure, which DFT may not use (6 atoms): 12 s on 4 vCPUs (AMD EPYC).", "The learned potential PET-OMat, screening and relaxations of candidate slabs, 3 runs (at most 96 atoms): from 39 s (1 face) to 2.7 min (13 faces) on 16 vCPUs (AMD EPYC), summing to 4.2 min.", "r²SCAN relaxation in a fixed cell (36 atoms, 48 k-points, spin-polarised, cell with vacuum, 4 steps): 70 s on 16 vCPUs (AMD EPYC).", "r²SCAN relaxation in a fixed cell, 2 runs (18 atoms, 121 k-points, spin-polarised, cell with vacuum, 4 steps): 2.3 to 3.9 min each on 4 vCPUs (Intel Xeon).", "r²SCAN single point (36 atoms, 99 k-points, spin-polarised, cell with vacuum): 2.4 min on 16 vCPUs (AMD EPYC).", "r²SCAN single point, 4 runs (spin-polarised): from 67 s (6 atoms, 4,864 k-points) to 3.9 min (6 atoms, 3,267 k-points) on 4 vCPUs, summing to 9.2 min.", "r²SCAN single point (18 atoms, 256 k-points, spin-polarised, cell with vacuum): 5 s on one H100 GPU.", "Together these used 3.1 vCPU-hours and 5 s of an H100.", "These runs were for 3 cuts of its faces together."]}}